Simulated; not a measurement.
{"formula": "TiTa2Te6", "space_group": "C2/m", "property": "Bader charges", "method": {"name": "r²SCAN+rVV10, with Bader's analysis of the density", "program": "our DFT code", "known_error": "In our tests on over 100 crystals, our DFT code's and VASP's mean charges of an element differed by 0.01 e in the median, and by about 0.3 e at most, in perchlorates, where our DFT code's match a calculation with all the electrons."}, "notes": ["Sites are numbered by element in the order of the structure's list, and are given only where an element's atoms differ by 0.05 e or more.", "A Bader charge is not an oxidation state: in a salt it's usually smaller, and in an alloy it also counts how the atoms share the space.", "Our own script averages the atoms' charges, and gives any maximum of the density on a bond between two like atoms of a non-metal or metalloid to those atoms.", "Electrons between the atoms, as in an electride, count as an atom's unless the density has a maximum there.", "The values leave out spin–orbit coupling."], "caution": "The crystal's structure or ground state is in some doubt; see the notes after the results.", "values": {"mean_charges_e": {"Ti": 1.47, "Ta": 1.32, "Te": -0.68}, "charges_of_unlike_sites_e": {"Te1": -0.64, "Te2": -0.68, "Te3": -0.72}, "mean_basin_volumes_Å3": {"Ti": 10.9, "Ta": 15.8, "Te": 34.6}}, "structure": {"cell": {"a": 17.566, "b": 3.709, "c": 8.203, "beta": 110.83}, "sites": [["Ti", "2a", 0, 0, 0], ["Ta", "4i", 0.3271, 0, 0.6538], ["Te", "4i", 0.1617, 0, 0.5902], ["Te", "4i", 0.1676, 0, 0.086], ["Te", "4i", 0.4989, 0, 0.7512]], "relaxed_in": "r²SCAN+rVV10", "starting_structure": "a calculated one from the Alexandria database"}, "ground_state": {"method": "r²SCAN+rVV10", "program": "our DFT code", "energy_above_hull_meV_per_atom": 30, "magnetic_order": "antiferromagnetic", "kind_of_order_is_decided_in_this_method": false}, "notes_on_the_results": {"notes": ["The remaining notes are on the crystal's structure and ground state.", "The magnetic order is undecided, since the lowest states are too close to rank with confidence. DFT often gives a metal weak moments that the real one lacks, so this one's may not be real."]}, "run_times": {"this_property": ["Our DFT code, r²SCAN+rVV10 single point with Bader charges (18 atoms, 225 k-points, spin-polarised): 3.2 min on 16 vCPUs (AMD EPYC)."]}}